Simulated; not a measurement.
{"formula": "MgAu4", "space_group": "Imma", "property": "relaxed structure and formation energy", "method": {"name": "r²SCAN", "program": "dft", "known_error": "On alloys and other crystals with few anions or none in our tests, it missed measured formation enthalpies by 0.05 eV per atom and volumes by 1.5% on average. Its competing phases and elements may have used any of our builds. Put on one zero, their energies agreed within 0.13 meV per atom in nine of ten, but about one magnetic run in fifty ended in another state."}, "notes": ["A learned potential took the relaxation's first steps, and DFT finished it. No distortion of lower symmetry was looked for, except any that an order of spins or orbitals brings, so the crystal may be unstable against one.", "The values with spin–orbit coupling rest on a further run, with no atom moved. All the others leave it out.", "The hull is built from a list of measured and predicted phases of these elements, in the same method. Most of those were relaxed by a learned potential and then loosely by DFT, which in a few left the potential's cell as it was.", "In our tests the cohesive energies of 22 transition metals missed by 0.4 eV per atom on average, and a compound carries its elements' errors in proportion.", "The states at the Fermi level are averaged over about 0.1 eV.", "A label such as Au1 counts that element's sites, in the structure's order.", "The formation energy is relative to hcp Mg and fcc Au."], "values": {"formation_energy_eV_per_atom": -0.303, "energy_above_hull_meV_per_atom": 30, "cohesive_energy_eV_per_atom": 3.38, "band_gap_eV": 0.0, "states_at_fermi_level_per_eV_per_atom": 0.28, "unenhanced_sommerfeld_coefficient_mJ_per_K2_per_mol_of_atoms": 0.65, "density_g_per_cm3": 15.21, "volume_Å3_per_atom": 17.74, "magnetic_order": "none", "formation_energy_with_spin_orbit_eV_per_atom": -0.31, "band_gap_with_spin_orbit_eV": 0.0, "states_at_fermi_level_with_spin_orbit_per_eV_per_atom": 0.29, "dimensions_of_bonding": 3, "is_polar": false, "nearest_neighbours_Å": {"Au–Au": 2.76, "Mg–Au": 2.81}, "neighbours": {"Mg": "13 Au at 2.81 to 3.34 Å", "Au1": "8 Au (2 at 2.82, 2 at 2.84 and 4 at 2.88 Å) and 4 Mg at 3.00 Å [cuboctahedron]", "Au2": "3 Mg (2 at 2.85 and 1 at 2.99 Å) and 10 Au (4 at 2.88, 4 at 2.91 and 2 at 3.54 Å)", "Au3": "8 Au (7 at 2.76 to 2.91 and 1 at 3.54 Å) and 3 Mg (2 at 2.81 and 1 at 3.34 Å)"}, "lowest_mixture_of_other_formulas": [{"formula": "Mg2Au9", "space_group": "C2/m", "share_of_atoms": 0.629, "formation_energy_eV_per_atom": -0.304, "structure_is_by_analogy": true}, {"formula": "Mg3Au10", "space_group": "P6_3/m", "share_of_atoms": 0.371, "formation_energy_eV_per_atom": -0.382, "structure_is_by_analogy": true}], "energy_above_that_mixture_meV_per_atom": 30}, "structure": {"cell": {"a": 4.185, "b": 5.689, "c": 14.899}, "sites": [["Mg", "4e", 0, 0.25, 0.3918], ["Au", "4a", 0, 0, 0], ["Au", "4e", 0, 0.25, 0.5926], ["Au", "8h", 0, 0.002, 0.8106]], "relaxed_in": "r²SCAN", "before_relaxation": {"source": "a calculated one from the Alexandria database", "space_group": "Imma", "cell": {"a": 4.298, "b": 5.741, "c": 14.804}, "sites": [["Mg", "4e", 0, 0.25, 0.3918], ["Au", "4a", 0, 0, 0], ["Au", "4e", 0, 0.25, 0.5944], ["Au", "8h", 0, 0.0012, 0.8096]]}}, "notes_on_the_results": {"notes": ["Another structure of this formula, one from Alexandria in space group I4/m, lies 26 meV per atom below the crystal. That structure has a formation energy of −0.328 eV per atom and 17.4 Å³ per atom, and is listed with 5 atoms in its primitive cell. On its own mesh of k-points, that structure's gap is zero in r²SCAN.", "No lower state came from starting with parallel spins."]}, "run_times": {"relaxation_and_ground_state": ["The learned potential PET-MAD, first guess at the structure, which DFT may not use (10 atoms): 12 s on 4 vCPUs (Intel Xeon).", "r²SCAN single point, 5 runs (10 atoms): from 17 s (200 k-points, light settings) to 41 s (480 k-points) on 4 vCPUs (Intel Xeon), summing to 2.1 min.", "r²SCAN relaxation, 2 runs (10 atoms): 16 s (240 k-points, 5 steps) and 27 s (480 k-points, 6 steps) on 16 vCPUs (Intel Xeon).", "r²SCAN single point with band energies (10 atoms, 288 k-points, bands at 233 k-points): 28 s on 16 vCPUs (Intel Xeon).", "r²SCAN single point with density of states (10 atoms, 135 k-points, 1,080-point k-mesh for the density of states): 18 s on 16 vCPUs (Intel Xeon).", "r²SCAN+SOC single point with density of states (10 atoms, 135 k-points, 1,080-point k-mesh for the density of states): 70 s on 16 vCPUs (Intel Xeon).", "Together these used 52 vCPU-minutes."]}}